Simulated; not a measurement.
{"formula": "Co2Ir", "space_group": "Cmcm", "property": "orbital make-up of the electronic states", "method": {"name": "r²SCAN, with Löwdin's projections of the states", "program": "our DFT code", "known_error": "In our tests on 61 crystals, our DFT code and VASP agreed within 0.05 eV on a centre and 1 point on a share nine times in ten, but another choice of orbitals often changes a share by 10 to 60% of itself, and typically moves a centre by 0.1 eV, or by 0.3 for an early metal's d and 0.7 for a metal's p."}, "notes": ["Our DFT code projects the states on free atoms' orbitals, made orthogonal by Löwdin's method, and our own script averages over energy, so counts and shares are approximate.", "A shell's centre is the mean energy of the middle 80% of its filled states, over all its element's atoms, and its marks are the means around their 10% and 90% points. Its count includes its share of the bonds, so a formally empty shell has one too.", "Energies are from the Fermi level, and states are counted down to −12 eV. A shell may have gaps between its marks, so its centre is a mean and needn't be a level. Weight in a distant band can pull a mark far out, and the centre too.", "Densities of states are of both spins, and are converged to about 5%, except beside narrow peaks and in dips. Those at the Fermi level are averaged over about 0.1 eV, so beside a steep edge they take in its tail.", "The rest of the states lies in shells that aren't named, such as most elements' outer s, or in no orbital, as between the atoms. Most metals' empty p shells aren't projected on, so their neighbours' counts and shares take in part of that weight.", "These states are calculated without spin–orbit coupling, which would split Ir 5d.", "The remaining notes are on the crystal's structure and ground state.", "r²SCAN puts the magnetic metals Cr, Fe and Co too low in energy beside many of their compounds, so one that has been made can seem unstable, most of all where that element is among its competing phases.", "The magnetic orders were compared without spin–orbit coupling, which is strong on Ir, and can change which is lowest.", "r²SCAN can give a metal moments that are too large, or that the real one lacks, and can choose the wrong order."], "caution": "The crystal's structure or ground state is in some doubt; see the notes after the results.", "values": {"filled_shells": {"Co 3d": {"electrons_per_atom": 7.7, "centre_eV": -2.65, "lower_mark_eV": -5.0, "upper_mark_eV": -0.6}, "Ir 5d": {"electrons_per_atom": 8.1, "centre_eV": -3.45, "lower_mark_eV": -5.9, "upper_mark_eV": -0.7}}, "states_at_the_fermi_level_per_eV_per_atom": 0.86, "mean_states_per_eV_per_atom_in_ranges_from_the_fermi_level": {"−1.5 to 0 eV": 1.48, "−0.3 to 0 eV": 0.96, "0 to 0.3 eV": 0.77, "0 to 1.5 eV": 0.95}, "shares_at_the_fermi_level_percent": {"Co 3d": 66, "Ir 5d": 26, "the rest": 9}, "states_at_the_fermi_level_per_eV_per_atom_of_its_element": {"Co 3d": 0.85, "Ir 5d": 0.66}}, "structure": {"cell": {"a": 2.642, "b": 13.292, "c": 4.16}, "sites": [["Co", "4c", 0, 0.0586, 0.25], ["Co", "4c", 0, 0.7224, 0.25], ["Ir", "4c", 0, 0.3897, 0.25]], "relaxed_in": "r²SCAN", "starting_structure": "a calculated one from the Alexandria database"}, "ground_state": {"method": "r²SCAN", "program": "our DFT code", "energy_above_hull_meV_per_atom": 37, "magnetic_order": "ferromagnetic"}, "notes_on_the_results": {"notes": ["Within 1.5 eV of the Fermi level the density of states, per eV and atom and averaged over about 0.1 eV, is highest (1.87) at −0.60 eV. Within 1.5 eV of the Fermi level it is lowest (0.68) at +0.35 eV.", "The remaining notes are on the crystal's structure and ground state.", "Another structure of this formula, one from Alexandria in space group Cm, lies 16 meV per atom below the crystal."]}, "run_times": {"this_property": ["Our DFT code, r²SCAN single point with density of states (6 atoms, 1,764 k-points, 10,000-point k-mesh for the density of states, spin-polarised): 83 s on 16 vCPUs (AMD EPYC)."]}}